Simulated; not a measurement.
{"formula": "LaGa3(BO3)4", "space_group": "R32", "property": "orbital make-up of the electronic states", "method": {"name": "r²SCAN, with Löwdin's projections of the states", "program": "our DFT code", "known_error": "In our tests on 61 crystals, our DFT code and VASP agreed within 0.05 eV on a centre and 1 point on a share nine times in ten, but another choice of orbitals often changes a share by 10 to 60% of itself, and typically moves a centre by 0.1 eV, or by 0.3 for an early metal's d and 0.7 for a metal's p."}, "notes": ["Our DFT code projects the states on free atoms' orbitals, made orthogonal by Löwdin's method, and our own script averages over energy, so counts and shares are approximate.", "A shell's centre is the mean energy of the middle 80% of its filled states, over all its element's atoms, and its marks are the means around their 10% and 90% points. Its count includes its share of the bonds, so a formally empty shell has one too.", "What a shell has below the lowest energy that is counted, as in the 2s bands of N, O and F, is left out, so its count can be short.", "Energies are from the valence-band top, and states are counted down to −12 eV, or −17 for Ga 4s. A shell may have gaps between its marks, so its centre is a mean and needn't be a level. Weight in a distant band can pull a mark far out, and the centre too.", "The shares of the highest filled and the lowest empty state are means over any states that are degenerate with them. Those within 0.3 eV can differ, since a flatter band nearby can outweigh that state.", "The rest of the states lies in shells that aren't named, such as most elements' outer s, or in no orbital, as between the atoms. Most metals' empty p shells aren't projected on, so their neighbours' counts and shares take in part of that weight.", "The d shell of La is wide enough to take in part of the neighbours' states, so its weight in the filled states can be too high.", "The f shell of La is empty in the free atom, so its count is mixed in from other states, and its weight in the filled states depends much on the projection.", "r²SCAN puts the empty f levels of La too low, so their share of the lowest empty states can be too high.", "The remaining notes are on the crystal's structure and ground state.", "The gap in r²SCAN is typically 20 to 30% too narrow, by our tests."], "structure": {"cell": {"a": 9.532, "c": 7.557}, "sites": [["La", "3a", 0, 0, 0], ["Ga", "9d", 0.553, 0, 0], ["B", "3b", 0, 0, 0.5], ["B", "9e", 0.4433, 0, 0.5], ["O", "9e", 0.5891, 0, 0.5], ["O", "9e", 0.8544, 0, 0.5], ["O", "18f", 0.0289, 0.2179, 0.1903]], "relaxed_in": "r²SCAN", "starting_structure": "a calculated one from the Alexandria database"}, "values": {"filled_shells": {"La 5d": {"electrons_per_atom": 1.1, "centre_eV": -3.09, "lower_mark_eV": -6.0, "upper_mark_eV": -1.2}, "La 4f": {"electrons_per_atom": 0.2, "centre_eV": -2.12, "lower_mark_eV": -5.2, "upper_mark_eV": -0.7}, "Ga 4s": {"electrons_per_atom": 0.5, "centre_eV": -6.71, "lower_mark_eV": -8.0, "upper_mark_eV": -3.0}, "Ga 4p": {"electrons_per_atom": 0.8, "centre_eV": -4.53, "lower_mark_eV": -6.9, "upper_mark_eV": -1.9}, "B 2p": {"electrons_per_atom": 1.0, "centre_eV": -4.52, "lower_mark_eV": -6.5, "upper_mark_eV": -2.4}, "O 2p": {"electrons_per_atom": 4.9, "centre_eV": -2.9, "lower_mark_eV": -6.5, "upper_mark_eV": -0.7}}, "shares_within_0.3_eV_of_the_valence_band_top_percent": {"O 2p": 96, "B 2p": 1, "La 5d": 1, "Ga 4p": 1, "the rest": 2}, "shares_within_0.3_eV_of_the_conduction_band_bottom_percent": {"La 4f": 84, "B 2p": 5, "Ga 4s": 4, "O 2p": 2, "La 5d": 1, "the rest": 3}, "shares_of_the_highest_filled_state_percent": {"O 2p": 97, "La 5d": 1, "the rest": 2}, "shares_of_the_lowest_empty_state_percent": {"La 4f": 56, "B 2p": 14, "Ga 4s": 13, "La 5d": 7, "O 2p": 2, "Ga 4p": 1, "the rest": 7}}, "ground_state": {"method": "r²SCAN", "program": "our DFT code", "energy_above_hull_meV_per_atom": 12, "magnetic_order": "none"}, "run_times": {"this_property": ["Our DFT code, r²SCAN single point with density of states (20 atoms, 5×5×5 k-mesh, 10×10×10 k-mesh for the density of states): 35 s on 16 vCPUs (AMD EPYC)."]}}